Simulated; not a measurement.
{"formula": "Cs2PuI2Cl4", "space_group": "C2/m", "property": "relaxed structure and formation energy", "method": {"name": "r²SCAN+U (U = 1 eV on Pu)", "program": "dft", "known_error": "On 18 oxides and halides of Np and Pu in our tests, each left out of the fit of its elements' energies, it missed measured formation enthalpies by 0.04 eV per atom on average, but, partly against estimated enthalpies, it put some halides 0.05 to 0.27 too low."}, "notes": ["A learned potential took the relaxation's first steps, and DFT finished it. No distortion of lower symmetry was looked for, except any that an order of spins or orbitals brings, so the crystal may be unstable against one.", "The values with spin–orbit coupling rest on a further run, with no atom moved and the spins started along c. All the others leave it out.", "The hull is built from a list of measured and predicted phases of these elements, in the same method. Most of those were relaxed by a learned potential and then loosely by DFT, which in a few left the potential's cell as it was.", "The energies of the metals with a U, and of O₂, F₂ and Cl₂, each have a shift that is fitted to measured formation enthalpies.", "The density takes Pu's mass number as 244.", "The formation energy is relative to bcc Cs, Pu's fitted energy, solid I₂ and Cl₂'s fitted energy.", "Our list of phases has no other structure of this formula, so none was compared.", "The moments on plutonium are the spins alone, without the orbital moment, which opposes the spin and is usually as large or larger. The real moments on plutonium, and their order, may be quite different, or they may vanish.", "Plutonium has no stable isotope, so this crystal is radioactive.", "Its gap is called direct or indirect in the zone of the magnetic cell, which is twice as large as the crystal's primitive cell and folds its bands.", "The formation energy isn't corrected for spin–orbit coupling.", "In our tests on NpO₂ and PuO₂, the gap in r²SCAN+U was 0.9 to 1.4 eV too narrow (against the measured gaps in McCleskey et al., J. Appl. Phys. 113, 013515, 2013).", "r²SCAN+U can choose the wrong magnetic order, or give one to a crystal that really has none."], "caution": "Some of these results are doubtful; see the notes after them.", "values": {"formation_energy_eV_per_atom": -1.988, "energy_above_hull_meV_per_atom": 40, "band_gap_eV": 1.16, "gap_is_direct": false, "least_direct_gap_eV": 1.22, "density_g_per_cm3": 4.22, "volume_Å3_per_atom": 39.58, "magnetic_order": "antiferromagnetic", "kind_of_order_is_decided_in_this_method": true, "net_moment_μB_per_formula_unit": 0.0, "band_gap_with_spin_orbit_eV": 1.08, "dimensions_of_bonding": 3, "is_polar": false, "nearest_neighbours_Å": {"Pu–Cl": 2.6, "Pu–I": 3.01, "Cs–Cl": 3.67}, "neighbours": {"Cs": "8 Cl at 3.67 to 4.34 Å and 4 I (1 at 3.97, 2 at 4.03 and 1 at 4.13 Å) [CsCl₈I₄ cuboctahedron]", "Pu": "4 Cl at 2.60 Å and 2 I at 3.01 Å [PuCl₄I₂ octahedron]", "I": "1 Pu at 3.01 Å and 4 Cs (1 at 3.97, 2 at 4.03 and 1 at 4.13 Å)", "Cl": "1 Pu at 2.60 Å and 4 Cs at 3.67 to 4.34 Å"}, "lowest_mixture_of_other_formulas": [{"formula": "Cs3PuCl6", "space_group": "C2/c", "share_of_atoms": 0.37, "formation_energy_eV_per_atom": -2.399, "structure_is_by_analogy": true}, {"formula": "PuCl3", "space_group": "P6_3/m", "share_of_atoms": 0.296, "formation_energy_eV_per_atom": -2.461, "structure_is_from": "the Materials Project"}, {"formula": "CsI3", "space_group": "Pnma", "share_of_atoms": 0.222, "formation_energy_eV_per_atom": -0.958, "structure_is_from": "the Materials Project"}, {"formula": "CsI", "space_group": "Pm-3m", "share_of_atoms": 0.111, "formation_energy_eV_per_atom": -1.78, "structure_is_from": "the Materials Project"}], "energy_above_that_mixture_meV_per_atom": 40}, "structure": {"cell": {"a": 13.492, "b": 7.99, "c": 8.072, "beta": 125.04}, "sites": [["Cs", "4i", 0.2449, 0, 0.718], ["Pu", "2a", 0, 0, 0], ["I", "4i", 0.2716, 0, 0.2339], ["Cl", "8j", 0.022, 0.2261, 0.2511]], "relaxed_in": "r²SCAN+U (U = 1 eV on Pu)", "before_relaxation": {"source": "a calculated one, made by putting other elements into a structure from the Materials Project or the Crystallography Open Database and relaxing it with the learned potential PET-OMat", "space_group": "C2/m", "cell": {"a": 14.076, "b": 8.103, "c": 8.173, "beta": 125.44}, "sites": [["Cs", "4i", 0.2529, 0, 0.7217], ["Pu", "2a", 0, 0, 0], ["I", "4i", 0.2615, 0, 0.2157], ["Cl", "8j", 0.0245, 0.2253, 0.2464]]}}, "notes_on_the_results": {"notes": ["Occupations of the f shells' natural orbitals, out of 1 for each spin, with U = 1 eV on Pu: Pu, majority 0.99 × 4, 0.26, 0.20, 0.10 and minority 0.11 × 2, 0.09, 0.04, 0.03 × 2, 0.00. These 5f orbitals are found without spin–orbit coupling, which would mix them, so the real states are combinations of them.", "The electrons with a U may settle in several states, and this is the lowest that a search found in this cell."]}, "run_times": {"relaxation_and_ground_state": ["The learned potential PET-OMat, first guess at the structure, which DFT may not use (9 atoms): 13 s on 4 vCPUs (AMD EPYC).", "r²SCAN+U single point, 11 runs (spin-polarised): from 27 s (9 atoms, 16 k-points, light settings) to 93 s (9 atoms, 3×3×3 k-mesh) on 4 vCPUs (Intel Xeon), summing to 9.1 min.", "r²SCAN+U search for the lowest filling of the orbitals, 2 runs (spin-polarised, light settings): 44 s (18 atoms, 4 k-points) and 1.7 min (9 atoms, 8 k-points) on 4 vCPUs (Intel Xeon).", "r²SCAN+U relaxation, 4 runs (spin-polarised): from 78 s (9 atoms, 5×5×5 k-mesh, 2 steps) to 2.9 min (9 atoms, 3×3×3 k-mesh, 13 steps) on 16 vCPUs (Intel Xeon), summing to 8.0 min.", "r²SCAN+U single point with band energies, 3 runs (18 atoms, spin-polarised): from 43 s (15 k-points, bands at 10 k-points) to 93 s (64 k-points, bands at 50 k-points) on 16 vCPUs (Intel Xeon), summing to 3.8 min.", "r²SCAN+U+SOC single point with band energies (18 atoms, 15 k-points, bands at 10 k-points): 6.2 min on 16 vCPUs (Intel Xeon).", "Together these used 5.6 vCPU-hours."]}}